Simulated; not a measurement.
{"property": "capture of carriers at a defect's level", "host": "monoclinic ZrO₂", "formula": "ZrO2", "space_group": "P2_1/c", "defect": "Pb on a site of Zr", "symbol": "Pb_Zr", "level": "(+1/0)", "series": ["Capture at the levels of Pb_Zr in monoclinic ZrO₂", "Capture at the (+1/0) level of Pb_Zr in monoclinic ZrO₂, alone and with a neighbouring defect", "Capture at the (+1/0) level of defects on a site of Zr in monoclinic ZrO₂", "Capture at the (+1/0) level of Pb on a cation's site, in several hosts"], "method": "Every value is calculated by DFT, and not measured, in our plane-wave PAW DFT code. Each is under its method's name: the screened hybrid HSE06; DD-r²SCAN, which is r²SCAN with a share of 1/ε∞ = 0.206 of unscreened exact exchange; the middle-range hybrid HISS; or plain r²SCAN, whose gap is too narrow. The cell has 144 sites, on r²SCAN's lattice, with one mean-value k-point and smooth cutoffs centred on 510 eV (HSE06 and HISS) and 540 eV (DD-r²SCAN and r²SCAN). Each charge's start came from a search of many sites, shapes and spins in r²SCAN and HSE06. HSE06 relaxed those starts. To find two states that a downhill path joins, one charge's structure is then given the other charge and relaxed. Each method relaxed both states at those spins, and followed each along the line through the minima, with closed shells kept unpolarised. Lower electronic states were searched for at both minima's structures, and not at the other points. The points take a looser SCF tolerance than the default, which moved a test's energy by under 0.2 meV. Where the carrier leaves its orbital on the defect, the difference of the two curves is extended as a straight line. Levels have Kumagai and Oba's correction (Phys. Rev. B 89, 195205), and count from that method's own band edges. The ions beyond the cell are added, as a second vibration that a point charge displaces, to the relaxation energies, Huang–Rhys factors, light, barriers and cross-sections. Cross-sections follow Alkauskas, Yan and Van de Walle (Phys. Rev. B 90, 075202), on each method's anharmonic curves. All take HSE06's electron–phonon coupling with the bands within 26 meV of the edge, uncorrected for the cell's charge, and a point charge's Sommerfeld factor at HSE06's harmonic mean mass. That analysis is by our own code. There is no spin–orbit coupling, dispersion term, vibrational entropy or narrowing of the gap by vibrations.", "lab_check": {"result": "This kind missed most of the marks that were set before it was compared with measurements. Only its levels passed. The figures are HSE06's, mostly for Si, Ge and GaN, and no gate oxide or silicon nitride was checked.", "levels": "Passed in HSE06 and DD-r²SCAN, and missed in the other two. 55 of 57 were found, and missed by 0.13 eV on average (10% of the gap), and by up to 0.67. DD-r²SCAN's missed by 0.13, HISS's by 0.18 and r²SCAN's by 0.28. Differences within a host missed by 0.14 eV, which is 90% of their mean size, though those over 0.2 eV had the right sign in 93% of pairs. The only three in oxides (Ga₂O₃ and ZnO) were all about 0.4 eV too shallow (34 to 71% of their depth). HSE06's gaps of GaN and AlN are 8% too narrow, and the other hybrids' 5 to 16% too wide. Oxides' gaps may be further off.", "relaxation_energies": "Missed. 20 were too large by 0.17 eV on average (53% of the measured mean), as an offset and not a factor, and the other hybrids' were larger still. In GaN about 0.07 eV of that comes from how the measured ones are defined. Changes within a host were good to 28%, and those over 0.1 eV had the right sign in 96% of pairs. Ten phonon energies were 37% too low, largely as they leave out the ions beyond the cell.", "light": "Missed. All 16 energies were too low, by 0.45 eV on average (17%; DD-r²SCAN's missed by 12% and HISS's by 11%) and by up to 1.3 in ZnO, though changes over 0.2 eV within a host all had the right sign. Ten widths in GaN were within 11% on average, but their order was unreliable.", "cross_sections": "Missed badly. 30 of 44 got a value. The 16 that release under three times their relaxation energy were off by a median factor of 10, and by up to 10⁵. The other 14 were off by a median factor of about 6,000, and by up to 10¹⁰ or more, nearly all too low, as were all 7 at attractive centres.", "barriers": "Missed. The cross-sections' own had a value for only 11, which missed by 0.02 eV on average, or as much as their size. Of the 16 classical barriers on the curves, 8 were under 0.1 eV, and the rest were 0.12 to 2.3 eV. So a high barrier or a small cross-section here doesn't show that the real capture is slow."}, "known_error": "A random sample, of 69 levels of 25 defects, was repeated in HSE06 in a cell about twice as large, at one k-point. In gaps over 2 eV the levels moved by 0.3% of the gap on average, the relaxation energies by 1.5% of their mean and the barriers by 5% of theirs. In narrower gaps those were 1.3%, 7% and 27%, the last mostly in a few cases. Cross-sections typically moved under twofold, but at worst by over 10⁵ (in Ge). By the later, fuller set of those repeats, about one in nine distances between the minima, and one in seven Huang–Rhys factors, moved by 10% or more. Searching 26 crossings in all coordinates changed their barriers by about 20% of their mean, and lowered 5 by over 0.1 eV. In a small cell, VASP's HSE06 repeated 172 sums of the two relaxation energies to 0.3% of their mean in the wider gaps, and to 0.5% in the narrower. In one more it ended in another electronic state, and was 55% higher. A barrier that rests on an extended curve is rough. Searching 47 defects again, with three times the random moves, found a state that was over 0.1 eV lower at 5 of their 154 stable charges (3%), all in oxides.", "definitions": "Q is the mass-weighted distance along the straight line from the higher charge's minimum (x = 0) to the lower's (x = 1). A charge's relaxation energy is its energy at the other's structure above its own minimum. Its phonon energy is from the cell's curvature along Q about that minimum, and its Huang–Rhys factor counts the phonons in its relaxation. A barrier on the curves is the least classical energy at which the two states meet, with the carrier at its band's edge. Tunnelling or a crossing off the line can make a real activation energy far lower, and a repulsive centre's field adds to it. Marcus's is (released − λ)²/4λ, for the mean relaxation energy λ, where the two are within twofold. A capture is inverted if it releases more than the final charge's relaxation energy. Light's energies are vertical ones, between the level and that band's edge. They're given where they lie in the gap and both charges keep the carrier on the defect, and don't show that it glows. A width is at half height, for a Gaussian. It takes one vibration along the line for all those in the cell, and so is narrower than they would give wherever soft and stiff ones both take part. A cross-section is for direct capture by many phonons alone, into one final structure, and is the coefficient over √(3kT/m), with the density-of-states mass. It leaves out capture through excited or hydrogen-like states, other vibrations, Auger capture and light, so a real one can be far larger. The carrier is taken to be in its band, though many oxides trap holes by themselves. A host's atom between the sites, with an empty site beside it, has sometimes just swung aside by about 1 Å, with its bonds whole. A small v is a vacancy.", "notes_with_values_in_HSE06_unless_they_name_another_method": ["In this host HSE06 traps a hole with no defect, about 0.18 eV from its band's edge. So a defect binds one only by as much as its level is deeper than that.", "Some of these results are doubtful; see the notes after them."], "band_gap_eV": {"HSE06": 5.29, "DD-r²SCAN": 6.01, "HISS": 6.14, "r²SCAN": 4.15}, "level_above_valence_band_eV": {"HSE06": 0.34, "DD-r²SCAN": 0.68, "HISS": 0.79}, "distance_between_the_minima_u½Å": {"HSE06": 2.63, "DD-r²SCAN": 2.73, "HISS": 2.85}, "longest_move_of_an_atom_Å": {"HSE06": 0.25, "DD-r²SCAN": 0.22, "HISS": 0.16}, "part_of_each_relaxation_energy_from_ions_beyond_the_cell_eV": 0.27, "states": [{"charge": 1, "net_spin_μB": 1, "structure_in_HSE06": "One Pb lies on a 7-fold site of Zr, with 7 O at 2.09 to 2.49 Å.", "relaxation_is_a_rough_one_from_an_extended_curve_in": "HSE06, DD-r²SCAN and HISS", "relaxation_energy_eV": {"HSE06": 1.07, "DD-r²SCAN": 1.15, "HISS": 1.3}, "phonon_energy_meV": {"HSE06": 32, "DD-r²SCAN": 32, "HISS": 33}, "Huang_Rhys_factor": {"HSE06": 28.0, "DD-r²SCAN": 31.0, "HISS": 34.0}}, {"charge": 0, "net_spin_μB": 0, "structure_in_HSE06": "One Pb lies on a 7-fold site of Zr, with 7 O at 2.11 to 2.38 Å.", "relaxation_energy_eV": {"HSE06": 1.48, "DD-r²SCAN": 1.46, "HISS": 1.41}, "phonon_energy_meV": {"HSE06": 38, "DD-r²SCAN": 37, "HISS": 36}, "Huang_Rhys_factor": {"HSE06": 35.0, "DD-r²SCAN": 35.0, "HISS": 35.0}}], "electron_capture": {"reaction": "Pb_Zr(+1) + e⁻ → Pb_Zr(0)", "centre": "attractive", "energy_released_eV": {"HSE06": 4.95, "DD-r²SCAN": 5.33, "HISS": 5.34}, "barrier_rests_on_an_extended_curve_in": "HSE06 and DD-r²SCAN", "barrier_on_the_curves_eV": {"HISS": "over 2.5"}, "Marcus's_barrier_eV": {"HSE06": "over 2.5", "DD-r²SCAN": "over 2.5", "HISS": "over 2.5"}, "emitted_light_eV": {"HSE06": 3.47, "DD-r²SCAN": 3.87, "HISS": 3.93}, "its_width_at_0_K_eV": {"HSE06": 0.67, "DD-r²SCAN": 0.64, "HISS": 0.58}, "doubts_on_the_cross_section": "In HSE06 the capture releases over three times its relaxation energy, where one vibration gives far too little, and other routes usually take over. The coupling along the line is very weak, as it is where symmetry forbids it, so other vibrations, or a band just past the edge, may carry the capture. An attractive centre often captures much faster through its hydrogen-like states.", "direct_multiphonon_cross_section_at_300_K_cm²": {"HSE06": "under 1e-24", "DD-r²SCAN": "under 1e-24", "HISS": "under 1e-24"}, "in_HSE06": {"coupling_eV_per_u½Å": 0.0014, "coupling_taken_at": "Pb_Zr(+1)", "Sommerfeld_factor_at_300_K": 9.7}}, "hole_capture": {"reaction": "Pb_Zr(0) + h⁺ → Pb_Zr(+1)", "centre": "neutral", "energy_released_eV": {"HSE06": 0.34, "DD-r²SCAN": 0.68, "HISS": 0.79}, "barrier_rests_on_an_extended_curve_in": "HSE06, DD-r²SCAN and HISS", "barrier_on_the_curves_eV": {"DD-r²SCAN": 0.05, "HISS": 0.06}, "Marcus's_barrier_eV": {"HSE06": 0.17, "DD-r²SCAN": 0.08, "HISS": 0.06}, "absorbed_light_that_frees_the_carrier_eV": {"HSE06": 1.82, "DD-r²SCAN": 2.14, "HISS": 2.21}, "doubts_on_the_cross_section": "A value over 1.3e-14 cm² passes what s-wave scattering allows at 300 K, so it only shows that the capture is very fast.", "direct_multiphonon_cross_section_at_300_K_cm²": {"HSE06": 9.6e-16, "DD-r²SCAN": 2.2e-14, "HISS": 2.1e-14}, "its_range_among_the_hybrids_in_decades": 1.4, "in_HSE06": {"coupling_eV_per_u½Å": 0.074, "coupling_taken_at": "Pb_Zr(+1)", "Sommerfeld_factor_at_300_K": 1.0, "coefficient_at_300_K_cm³_per_s": 6.2e-09, "cross_section_cm²": {"150 K": 2.1e-16, "450 K": 2.3e-15}, "its_activation_energy_near_300_K_eV": 0.06}}, "agreement_between_methods": {"the_level_lies": {"in the gap's lower half": "HSE06, DD-r²SCAN and HISS"}, "the_lower_barrier_on_the_curves_is": {"the hole's": "HSE06, DD-r²SCAN and HISS"}, "the_electron's_capture_is": {"inverted": "HSE06, DD-r²SCAN and HISS"}, "the_hole's_capture_is": {"not inverted": "HSE06, DD-r²SCAN and HISS"}, "range_of_λ_among_the_hybrids_as_percent_of_its_mean": 6}, "atoms_in_HSE06": {"orbital_that_takes_the_carrier": "By Löwdin's projections at x = 0.5 and one k-point, which can make like atoms differ, it has 39% on O7 (mostly p) and 30% on O8 (mostly p), and 10% on the half of the atoms that is furthest from the defect.", "bonds_and_near_distances_that_change_most_Å_from_+1_to_0": ["O7–O8 2.31 → 2.76", "O7–Pb1 2.493 → 2.207", "Zr2–O10 2.169 → 2.270", "Zr3–O8 2.126 → 2.050", "Zr4–O8 2.138 → 2.066", "O9–Zr1 2.163 → 2.222", "Zr3–O11 2.223 → 2.281"], "columns": "atom | place at x = 0, in Å from the defect's middle | move to x = 1, in Å | moments at x = 0 and 1, in μB | Bader charges likewise", "nearest_atoms": ["Pb1 | 0.00 0.00 0.00 | 0.03 -0.03 0.04 | 0.01 0.00 | 2.26 2.28", "O1 | 1.78 1.01 0.41 | 0.02 0.05 -0.06 | 0.02 0.00 | -1.25 -1.27", "O2 | 1.18 -1.61 -0.66 | 0.03 0.00 -0.08 | 0.01 0.00 | -1.26 -1.27", "O3 | -0.70 1.44 -1.41 | 0.01 -0.02 0.02 | 0.00 0.00 | -1.31 -1.31", "O4 | -1.49 -1.21 1.02 | -0.08 0.02 -0.01 | 0.01 0.00 | -1.31 -1.33", "O5 | -1.11 1.52 1.26 | -0.02 0.02 0.01 | 0.00 0.00 | -1.33 -1.34", "O6 | -1.16 -1.15 -1.68 | 0.00 -0.01 -0.01 | 0.00 0.00 | -1.35 -1.35", "O7 | 0.81 -0.78 2.23 | -0.01 0.02 -0.25 | 0.52 0.00 | -1.00 -1.29", "Zr1 | 2.58 0.40 2.30 | -0.06 -0.03 -0.04 | 0.00 0.00 | 2.73 2.73", "Zr2 | -0.48 -2.34 2.67 | 0.07 0.09 0.00 | -0.01 0.00 | 2.73 2.73", "O8 | 0.45 -1.44 4.40 | -0.11 -0.14 0.16 | 0.37 0.00 | -1.13 -1.34", "Zr3 | -0.88 -0.03 5.28 | 0.03 -0.04 0.00 | 0.00 0.00 | 2.74 2.73", "O9 | 3.64 1.42 3.89 | -0.01 -0.01 -0.01 | 0.00 0.00 | -1.39 -1.39", "O10 | -1.53 -3.79 3.89 | -0.01 -0.01 -0.01 | 0.00 0.00 | -1.39 -1.39", "Zr4 | 2.11 -2.71 4.84 | -0.05 0.02 0.02 | 0.00 0.00 | 2.73 2.73", "O11 | -1.95 1.48 6.51 | -0.01 0.01 0.01 | 0.00 0.00 | -1.39 -1.39", "O12 | -0.05 -0.81 7.09 | -0.04 0.07 0.09 | 0.02 0.00 | -1.33 -1.34"]}, "curves_in_HSE06": {"columns": "x | Q in u½Å | the cell's energy in eV above its own minimum, of Pb_Zr(+1) | of Pb_Zr(0). Brackets mark a point that the curve leaves out, as one charge's electrons are changing their state there or before it, and a dash one that wasn't obtained.", "points": ["-1.42 | -3.73 | 2.617 | (7.104)", "-1.10 | -2.90 | 1.441 | (5.611)", "-0.77 | -2.03 | 0.636 | 3.975", "-0.43 | -1.12 | 0.178 | 2.533", "0.00 | 0.00 | 0.000 | 1.214", "0.25 | 0.66 | 0.050 | 0.677", "0.50 | 1.32 | 0.180 | 0.300", "0.75 | 1.97 | (0.334) | 0.075", "1.00 | 2.63 | (0.370) | 0.000", "1.34 | 3.53 | (0.507) | 0.144", "1.69 | 4.46 | (0.952) | 0.615", "2.03 | 5.34 | (1.734) | 1.427", "2.36 | 6.21 | (2.917) | 2.640"]}, "host_crystal": {"primitive_cell_Å": ["5.1534 0.0000 -0.0098", "0.0000 5.2249 0.0000", "-0.8617 0.0000 5.2606"], "supercell_matrix": [[-1, -2, -1], [1, -2, 1], [-2, 1, 1]], "nearest_image_Å": 12.5, "means_over_directions_in_r²SCAN": {"optical_permittivity": 4.86, "static_permittivity": 20.1, "mean_longitudinal_optical_phonon_meV": 87}, "masses_of_one_band_and_valley_in_HSE06": {"electron": {"density_of_states": 3.1, "harmonic_mean": 1.4}, "hole": {"density_of_states": 3.3, "harmonic_mean": 2.6}}}, "notes_on_the_results": {"notes_with_values_in_HSE06_unless_they_name_another_method": ["In r²SCAN a carrier spread over the cell on relaxing, so there are no values.", "With no defect, this host traps two holes in HSE06 as an O–O bond, and this level is little deeper than that, if at all. "]}, "run_times": ["HSE06 relaxation and search for lower electronic states in our DFT code, 3 runs (144 atoms): 24 to 37 s each on one H100.", "HSE06 in our DFT code: both charges' relaxations, the points of both curves, and the searches for lower electronic states (144 atoms): 204 s on one H100.", "HSE06 relaxation of the perfect supercell, and band edges in the primitive cell, in our DFT code (144 atoms): 16 s on one H200.", "HSE06 electron–phonon couplings with the band edges in our DFT code (144 atoms): 101 s on one H100.", "DD-r²SCAN in our DFT code: both charges' relaxations, the points of both curves, and the searches for lower electronic states (144 atoms): 276 s on one H100.", "DD-r²SCAN relaxation of the perfect supercell, and band edges in the primitive cell, in our DFT code (144 atoms): 24 s on one H200.", "HISS in our DFT code: both charges' relaxations, the points of both curves, and the searches for lower electronic states (144 atoms): 320 s on one H100.", "HISS relaxation of the perfect supercell, and band edges in the primitive cell, in our DFT code (144 atoms): 33 s on one H200.", "r²SCAN in our DFT code: both charges' relaxations, the points of both curves, and the searches for lower electronic states (144 atoms): 746 s on 32 vCPUs (AMD EPYC 9755).", "r²SCAN relaxation of the perfect supercell, and band edges in the primitive cell, in our DFT code (144 atoms): 12 s on 32 vCPUs (AMD EPYC)."]}